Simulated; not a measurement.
{"formula": "ZrFeZn2", "space_group": "Cmcm", "property": "plasma frequency and Fermi velocity", "method": {"name": "r²SCAN", "program": "The DFT code and BoltzTraP2 26.3.1", "known_error": "In our tests on 28 metals, its plasma frequencies missed the measured ones by 13% in the median and were mostly too high, most of all in the magnets Fe and FeSn, at 1.7 and 2.6 times the measured."}, "notes": ["BoltzTraP2 interpolated the bands from 2475 irreducible k-points. The sums over the Fermi surface are at 300 K, without spin–orbit coupling. The plasma frequency is Drude's, unscreened. All electrons are taken to have one mean free path λ, which isn't calculated. Correlations that make electrons heavier are left out.", "These are the figures of the magnetic order that is given, and can change much with that order.", "The remaining notes are on the crystal's structure and ground state.", "r²SCAN puts the magnetic metals Cr, Fe and Co too low in energy beside many of their compounds, so one that has been made can seem unstable, most of all where that element is among its competing phases.", "r²SCAN can give a metal moments that are too large, or that the real one lacks, and can choose the wrong order."], "caution": "The crystal's structure or ground state is in some doubt; see the notes after the results.", "values": {"plasma_frequency_eV": 3.08, "rms_fermi_velocity_1e5_m_per_s": 2.9, "resistivity_times_mean_free_path_1e-16_ohm_m2": 16.5, "lowest_plasma_frequency_eV": 2.62, "highest_plasma_frequency_eV": 3.62, "resistivity_times_mean_free_path_along_best_axis_1e-16_ohm_m2": 12.6, "resistivity_times_mean_free_path_along_worst_axis_1e-16_ohm_m2": 20.1}, "structure": {"cell": {"a": 4.263, "b": 9.43, "c": 6.259}, "sites": [["Zr", "4c", 0, 0.0899, 0.25], ["Fe", "4c", 0, 0.7948, 0.25], ["Zn", "8f", 0, 0.3749, 0.0558]], "relaxed_in": "r²SCAN", "starting_structure": "a guess, made by putting other elements into a known structure and scaling its cell"}, "ground_state": {"method": "r²SCAN", "program": "dft", "energy_above_hull_meV_per_atom": 180, "magnetic_order": "antiferromagnetic"}, "notes_on_the_results": {"notes": ["The plasma frequency is 3.62 eV along a, 2.92 along b and 2.62 along c, with a root mean square of 3.08. On their own k-mesh, these sums have 0.68 states per eV and atom at the Fermi level.", "The resistivity times λ is 12.6 × 10⁻¹⁶ Ω m² along a, 19.0 along b and 20.1 along c, with a harmonic mean of 16.5.", "The remaining notes are on the crystal's structure and ground state.", "The crystal's relaxation moved far from the starting structure."]}, "run_times": {"this_property": ["r²SCAN single point with band energies, 13 runs (16 atoms, 400 k-points, spin-polarised): from 23 s (bands at 65 k-points) to 76 s (bands at 619 k-points) on 16 vCPUs (AMD EPYC), summing to 13 min.", "BoltzTraP2, band interpolation and Boltzmann transport, 5 runs (16 atoms, 16 bands): from 5 s (65 irreducible k-points) to 54 s (2,475 irreducible k-points) on 4 vCPUs (AMD EPYC), summing to 83 s.", "Together these used 3.4 vCPU-hours."]}}